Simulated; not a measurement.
{"formula": "Mg2HgZnS4", "space_group": "I-42m", "property": "point defect", "of": {"defect": "Al on Mg's site"}, "method": {"name": "r²SCAN supercell at one k-point, searched from several starting structures in PBEsol, corrected for its size, and set against HSE06's band edges", "program": "VASP 6.6.1, with our DFT code for the band edges and the permittivity, and pydefect 0.10.1 for the correction"}, "notes": ["Charges from +1 to −1 were calculated, in a supercell of 48 atoms whose images lie 10.6 Å apart. There, at one mean-value k-point, away from Γ, VASP relaxed eight defect structures with PBEsol, and then, with r²SCAN, the best at each charge that the defect held. A relaxation stops, often at its first step in the second functional, once it is predicted to gain under 4 meV more in the first or 8 meV in the second, and that gain is counted. One that runs out of steps may have up to 50 meV left. The size correction (after Kumagai and Oba) uses a static permittivity of 9.2 to 9.3 by axis.", "The remaining notes are on the crystal's structure and ground state.", "The gap in r²SCAN is typically 20 to 30% too narrow, by our tests."], "caution": "Some of these results are doubtful; see the notes after them.", "values": {"host_band_gap_eV": 2.79, "stable_charges": [1, 0], "further_charges_may_be_stable": true, "transition_levels": [{"charges": "+1/0", "above_valence_band_eV": null, "below_conduction_band_eV": null}], "formation_energy_with_fermi_level_at_valence_band_top_eV": {"+1": -1.64, "0": null, "-1": 4.49}, "formation_energy_with_fermi_level_in_mid_gap_eV": -0.25, "growth_for_these_energies": {"favours_the_defect": "most", "chemical_potentials_from_elements_at_0_K_eV": {"Al": -2.51, "Mg": -2.87}, "in_equilibrium_with": ["the phases into which the crystal would decompose, in its place", "elemental Hg", "solid HgS from the Materials Project", "solid MgS from the Materials Project", "solid ZnS from the Materials Project", "solid ZnAl₂S₄ from the Materials Project"]}, "unpaired_electrons": {"+1": 0, "0": 1}}, "structure": {"cell": {"a": 5.691, "c": 11.155}, "sites": [["Mg", "4d", 0, 0.5, 0.25], ["Hg", "2a", 0, 0, 0], ["Zn", "2b", 0, 0, 0.5], ["S", "8i", 0.2326, 0.2326, 0.374]], "relaxed_in": "r²SCAN", "starting_structure": "a calculated one from the Alexandria database"}, "ground_state": {"method": "r²SCAN", "program": "our DFT code", "energy_above_hull_meV_per_atom": 29, "magnetic_order": "none"}, "notes_on_the_results": {"notes": ["Aligned by the mean electrostatic potential, HSE06's valence-band top lies 0.43 eV below r²SCAN's, and its conduction-band bottom 0.18 eV above r²SCAN's, whose gap is 2.18 eV with the supercell's settings. These values leave out spin–orbit coupling, which hardly changes the ground state's gap. Unless it is said below, a deep level stays put while those edges move, so its depth changes by that edge's shift.", "It isn't known whether the defect can turn negative.", "At a charge of +1, it has 4 S at 2.29 Å, where Mg had 4 S at 2.45 Å. At a charge of 0 the defect has the localised electron. 43% of its orbital is on one Hg, with 45% in all on four S nearby. The Hg's 4 bonds to S, of 2.55 to 2.67 Å, lengthen by between 0.18 and 0.22 Å.", "At a charge of −1 it or the atoms near it can rearrange, but the best such structure that was found misses being stable by 0.68 eV where it comes nearest: it has 4 S at 2.27 to 2.48 Å and 1 Hg at 2.63 Å, where Mg had 4 S at 2.45 Å, and lies 0.3 Å off the site, and one Hg atom has moved 1.4 Å towards the defect's site.", "These energies put the crystal 29 meV per atom above its competing phases of other formulas, which is within the functional's error, so it is taken as level with them, which narrows the chemical potentials' range or fixes them.", "At a charge of −1 the extra electrons spread widely from each of the search's usual starting structures that settled in PBEsol, whose conduction band lies too low. So two distorted starting structures were relaxed again at a k-point where that band lies 0.44 eV higher. The lowest structure that kept those electrons localised was relaxed in r²SCAN at the usual k-point, and kept them there too.", "These further numbers aren't settled. The distortion that traps the electron costs 0.67 eV, so that its light would peak at 2.00 eV.", "At a charge of 0 the electron is loosely trapped. In our tests such ones came out up to 1.1 eV deeper than in HSE06, so that charge's energy and levels aren't settled.", "These numbers aren't settled, and are only for information. With the Fermi level at the valence-band top, the formation energy came out at 1.03 eV at a charge of 0. A localised carrier's energy is from an orbital of the distorted cell without it, and moves with its band edge from r²SCAN to HSE06. Counted from the valence-band top, the runs put the level (+1/0) at 2.67 eV.", "With the Fermi level less than 1.64 eV above the valence-band top its energy is below zero, so it would form until it had pushed the Fermi level back.", "Only the nearest neighbours are listed, so longer bonds may be left out. HSE06 often makes so wide a gap too narrow, by a few tenths of an eV or, in the widest, by over 2 eV, so levels may lie further from one edge or both than is given, and one just inside the true gap may be missed. The edges' error also passes into the formation energies of charged states, and of those with a shallow or localised carrier."], "on_the_method": {"known_error": "Twenty donors' levels were 0.15 eV from measured ones on average, but the seven deeper than 0.1 eV were 0.4 off and the worst 1.4; formation energies were 0.5 eV off for Schottky and Frenkel pairs, nearly all in halides, and a like calculation of neutral oxygen vacancies was 0.8 eV off."}}, "run_times": {"this_property": ["Our DFT code, r²SCAN single point (8 atoms, 75 k-points): 4 s on 4 vCPUs (AMD EPYC).", "Our DFT code, HSE06 single point (8 atoms, 75 k-points): 25 s on 16 vCPUs (AMD EPYC).", "Our DFT code, r²SCAN single point with band energies (8 atoms, 5×5×5 k-mesh, bands at 4 k-points): 6 s on 4 vCPUs (AMD EPYC).", "Our DFT code, r²SCAN DFPT Γ-point phonons, permittivity and Born charges with their ground state (8 atoms, 75 k-points, further k-points of its own for the field's response): 23 s on 16 vCPUs (AMD EPYC).", "pydefect, finite-size charge corrections, 12 runs: 2 to 3 s each on 4 vCPUs (AMD EPYC), summing to 28 s.", "Its runs, timed or not, include those on the perfect crystal, and any on an element, but not those behind its hull of competing phases."]}}